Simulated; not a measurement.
{"formula": "Sr2MnPd4As3", "space_group": "P-4m2", "property": "magnetic ground state among collinear orders", "method": {"name": "r²SCAN", "program": "our DFT code", "known_error": "On metals of V to Ni other than oxides and halides in our tests, it told rightly whether a magnet has a net moment or is an antiferromagnet in 82 of 96, made strong magnets' net moments 14% too large on average, and gave moments to 13 of 22 that have no magnetic order. Its competing phases and elements may have used any of our builds. Put on one zero, their energies agreed within 0.13 meV per atom in nine of ten, but about one magnetic run in fifty ended in another state."}, "notes": ["The moments are spins alone, and a site's is that within a sphere whose radius is about 0.4 of its atom's shortest bond.", "Plain r²SCAN's moments in the antiferromagnetic metals that we tested were about right where the measured ones are large, but 1 to 2 μB too high where those are about 2 μB or less. Plain r²SCAN also gives moments, small or large, to many metals that have no magnetic order."], "caution": "Some of these results are doubtful; see the notes after them.", "structure": {"cell": {"a": 4.354, "c": 10.467}, "sites": [["Sr", "2g", 0, 0.5, 0.2577], ["Mn", "1a", 0, 0, 0], ["Pd", "1c", 0.5, 0.5, 0.5], ["Pd", "1d", 0, 0, 0.5], ["Pd", "2g", 0, 0.5, 0.8692], ["As", "1b", 0.5, 0.5, 0], ["As", "2g", 0, 0.5, 0.6303]], "relaxed_in": "r²SCAN", "starting_structure": "a calculated one from the Alexandria database"}, "values": {"magnetic_order": "antiferromagnetic", "kind_of_order_is_decided_in_this_method": true, "net_moment_μB_per_formula_unit": 0.0, "site_moments_μB": {"Mn": [4.14, -4.14]}, "list_of_orders": [{"order": "the ground state's order (spins opposed in all of the Mn–Mn pairs at 4.33 Å and none at 10.59 Å)", "energy_meV_per_magnetic_atom": -43}, {"order": "spins opposed in all of the Mn–Mn pairs at 4.33 Å and all at 10.59 Å", "energy_meV_per_magnetic_atom": -35}, {"order": "spins opposed in half of the Mn–Mn pairs at 4.33 Å and all at 10.59 Å", "energy_meV_per_magnetic_atom": -17.1}, {"order": "spins opposed in half of the Mn–Mn pairs at 4.33 Å and none at 10.59 Å", "energy_meV_per_magnetic_atom": -12.0}, {"order": "parallel spins", "energy_meV_per_magnetic_atom": 0}]}, "ground_state": {"method": "r²SCAN", "program": "our DFT code", "energy_above_hull_meV_per_atom": 84}, "repeats": [{"of": "relaxation and ground state", "report": ["VASP relaxed Sr₂MnPd₄As₃ again in r²SCAN, from our DFT code's structure but with its own starting spins, with VASP's own PAW files and energies of the elements. Our DFT code's values are in brackets.", "It has space group P-4m2, with a = 4.357 Å (4.354 Å), c = 10.448 Å (10.467 Å), and no atom shifted by more than 0.006 Å within the cell.", "Formation energy: −0.792 eV per atom (−0.786).", "Volume: 19.84 Å³ per atom (19.84).", "Gap: 0.00 eV (0.00).", "Net moment: 0.00 μB per formula unit (0.00).", "Largest site moment: 4.14 μB (4.14).", "Magnetism: antiferromagnetic, with no net moment. Spins are opposed in all of the Mn–Mn pairs at 4.36 Å and in none at 6.16 Å. The spins form alternating (110) layers, 3.1 Å apart. The moments within atomic spheres, whose radii are about 0.4 of each atom's shortest bond and so grow with it, are Mn ±4.14 μB.", "This is the lowest state found from six collinear starts. On the structure relaxed from parallel spins, rougher runs with fewer k-points give the states these energies in meV per Mn, by the share of Mn–Mn pairs that are opposed: this order (all at 4.34 Å and none at 10.53 Å), −38; all at 4.34 Å and all at 10.53 Å, −34; half at 4.34 Å and all at 10.53 Å, −12.7; half at 4.34 Å and none at 10.53 Å, −5.9; parallel, 0. With each relaxed and with the full k-points, this state lies 50 meV per Mn below parallel spins. The list leaves out further states, from −3.8 up."], "run_times": {"this_calculation": ["VASP, r²SCAN single point, 5 runs (10 atoms, spin-polarised, light settings): from 4.4 min (32 k-points) to 15 min (256 k-points) on 4 vCPUs, summing to 54 min.", "VASP, r²SCAN single point, 7 runs (spin-polarised): from 8.8 min (20 atoms, 98 k-points, light settings) to 22 min (20 atoms, 128 k-points, light settings) on 16 vCPUs, summing to 94 min.", "The learned potential PET-OMat, finite-difference Hessian to precondition DFT's relaxation, 2 runs: 9 s (20 atoms) and 12 s (10 atoms) on 4 vCPUs (AMD EPYC).", "VASP, r²SCAN relaxation, 2 runs (spin-polarised): 18 min (10 atoms, 100 k-points, 4 steps) and 40 min (20 atoms, 75 k-points, 5 steps) on 16 vCPUs.", "VASP, r²SCAN single point with band energies (20 atoms, 128 k-points, bands at 58 k-points, spin-polarised): 51 min on 16 vCPUs (AMD EPYC).", "Together these used 58 vCPU-hours."]}}], "notes_on_the_results": {"notes": ["By their coarse meshes of k-points, the list's energies can be several meV off.", "Spins are opposed in all of the Mn–Mn pairs at 4.35 Å and in none at 6.16 Å. The spins form alternating (110) layers, 3.1 Å apart.", "This is the lowest state found from six collinear starts. The list's distances and energies, per Mn, are from rougher runs with fewer k-points, on the structure relaxed from parallel spins. With the two compared states relaxed and with the full k-points, this state lies 44 meV per Mn below parallel spins. The list leaves out further states, from −2.7 up."]}}